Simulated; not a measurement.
{"formula": "TiPd3Al", "space_group": "Cmcm", "property": "Bader charges", "method": {"name": "r²SCAN, with Bader's analysis of the density", "program": "our DFT code", "known_error": "In our tests on over 100 crystals, our DFT code's and VASP's mean charges of an element differed by 0.01 e in the median, and by about 0.3 e at most, in perchlorates, where our DFT code's match a calculation with all the electrons."}, "notes": ["Sites are numbered by element in the order of the structure's list, and are given only where an element's atoms differ by 0.05 e or more.", "A Bader charge is not an oxidation state: in a salt it's usually smaller, and in an alloy it also counts how the atoms share the space.", "Our own script averages the atoms' charges, and gives any maximum of the density on a bond between two like atoms of a non-metal or metalloid to those atoms.", "Electrons between the atoms, as in an electride, count as an atom's unless the density has a maximum there."], "values": {"mean_charges_e": {"Ti": 1.55, "Pd": -1.09, "Al": 1.71}, "charges_of_unlike_sites_e": {"Pd1": -0.98, "Pd2": -1.29, "Pd3": -1.0}, "mean_basin_volumes_Å3": {"Ti": 9.4, "Pd": 19.2, "Al": 7.2}}, "structure": {"cell": {"a": 4.479, "b": 14.829, "c": 4.47}, "sites": [["Ti", "4c", 0, 0.1447, 0.25], ["Pd", "4c", 0, 0.5588, 0.25], ["Pd", "4c", 0, 0.7497, 0.25], ["Pd", "4c", 0, 0.9424, 0.25], ["Al", "4c", 0, 0.3555, 0.25]], "relaxed_in": "r²SCAN", "starting_structure": "a calculated one from the Alexandria database"}, "ground_state": {"method": "r²SCAN", "program": "our DFT code", "energy_above_hull_meV_per_atom": 0, "magnetic_order": "none"}, "notes_on_the_results": {"notes": ["The remaining notes are on the crystal's structure and ground state.", "The crystal's relaxation began in space group C2/c with 10 atoms in the primitive cell, and ended within 0.03 Å of the higher symmetry of space group Cmcm."]}, "run_times": {"this_property": ["Our DFT code, r²SCAN single point with Bader charges (10 atoms, 576 k-points): 14 s on 16 vCPUs (AMD EPYC)."]}}